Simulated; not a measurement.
{"formula": "TlAg2CrCl8", "space_group": "P2/m", "property": "Bader charges", "method": {"name": "r²SCAN+U+rVV10 (U = 1 eV on Cr), with Bader's analysis of the density", "program": "our DFT code", "known_error": "In our tests on over 100 crystals, our DFT code's and VASP's mean charges of an element differed by 0.01 e in the median, and by about 0.3 e at most, in perchlorates, where our DFT code's match a calculation with all the electrons."}, "notes": ["Sites are numbered by element in the order of the structure's list, and are given only where an element's atoms differ by 0.05 e or more.", "A Bader charge is not an oxidation state: in a salt it's usually smaller, and in an alloy it also counts how the atoms share the space.", "Our own script averages the atoms' charges, and gives any maximum of the density on a bond between two like atoms of a non-metal or metalloid to those atoms.", "The values leave out spin–orbit coupling.", "The remaining notes are on the crystal's structure and ground state.", "In our tests on five chlorides and bromides, the gap in r²SCAN with a U was up to 1.5 eV too narrow.", "r²SCAN+U+rVV10 can choose the wrong magnetic order, or give one to a crystal that really has none."], "caution": "The crystal's structure or ground state is in some doubt; see the notes after the results.", "structure": {"cell": {"a": 5.956, "b": 7.61, "c": 6.233, "beta": 93.16}, "sites": [["Tl", "1a", 0, 0, 0], ["Ag", "2l", 0.5, 0.2632, 0.5], ["Cr", "1b", 0, 0.5, 0], ["Cl", "2m", 0.2554, 0, 0.3366], ["Cl", "2n", 0.2305, 0.5, 0.3176], ["Cl", "4o", 0.2274, 0.2771, 0.8539]], "relaxed_in": "r²SCAN+U+rVV10 (U = 1 eV on Cr)", "starting_structure": "a calculated one from the Alexandria database"}, "values": {"mean_charges_e": {"Tl": 1.36, "Ag": 0.68, "Cr": 1.65, "Cl": -0.55}, "charges_of_unlike_sites_e": {"Cl1": -0.5, "Cl2": -0.59, "Cl3": -0.55}, "mean_basin_volumes_Å3": {"Tl": 18.8, "Ag": 18.6, "Cr": 9.3, "Cl": 27.1}}, "ground_state": {"method": "r²SCAN+U+rVV10", "program": "our DFT code", "energy_above_hull_meV_per_atom": 30, "magnetic_order": "antiferromagnetic", "kind_of_order_is_decided_in_this_method": false}, "notes_on_the_results": {"notes": ["The remaining notes are on the crystal's structure and ground state.", "The crystal's strongest bonds, judged by their lengths, formed layers before its relaxation, and now form a three-dimensional network.", "The magnetic order is undecided, since the lowest states are too close to rank with confidence.", "The gap depends on the order: in r²SCAN+U+rVV10 and on the same k-points, another state, with a net moment of 3.0 μB per formula unit, has a gap that is 0.24 eV narrower."]}, "run_times": {"this_property": ["Our DFT code, r²SCAN+U+rVV10 single point with Bader charges (24 atoms, 72 k-points, spin-polarised): 1.8 min on 16 vCPUs (Intel Xeon)."]}}